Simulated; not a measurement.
{"material": "amorphous SiO₂/largely crystalline HfO₂ with an oxide layer of 50% Al and 50% Dy, at 3.6×10¹⁴ cations/cm²", "family": "thinner and thicker dipole layers between amorphous silica and largely crystalline hafnia", "design": {"dopant": "Al", "codopant": "Dy", "share": 50, "cations": 4}, "added_cations_1e14_per_cm2": {"Al": 1.81, "Dy": 1.81}, "method": "Learned potentials made this structure. NEP89 quenched the two films, and PET-MAD relaxed them, and then, with every mass set to 25 u, melted the middle of the stack at 5000 K, held it at 3200 K for 4.5 ps, cooled it to 1400 K in 9 ps and then to 100 K, and relaxed it. r²SCAN in our DFT code at 500 eV (PAW, Γ point, dipole correction) then relaxed it for up to 12 steps, towards 0.12 eV/Å. Atoms tagged 0 stayed where the potentials put them, and those tagged 2 moved as one body. The undoped stacks' and crystalline oxides' values were calculated beforehand in our DFT code, with the same PAW files. A threshold shift is the vacuum step of a blank, which is the same stack with a layer of HfO₂, less this stack's. The learned potential is poor for open 4f shells, so it melted Y in place of Dy, and only the DFT relaxation tells the two apart. There Dy is trivalent, with its 4f electrons held in the core, so their levels are left out of the gap. The blank's layer has as many cations as this one. What HSE06 adds to the blank is taken from a blank with eight. No cell was tested for whether bonds still join the silica to the hafnia.", "check_against_measurements": "At this dose the method failed its check. With La, Al and Y, mean shifts from the blank were 0.165 V off, where predicting no shift gives 0.166, though the three came out in the measured order. From the stack with no layer, which wasn't the check's zero, they were 0.05 V off. The measured values were interpolated or scaled from other doses, and the other elements and quantities are unchecked at this one. Measured with Al alone, in other stacks: +40 mV for each 10¹⁴/cm² (Suarez-Segovia et al., IEEE Electron Device Letters), and +0.12 V for 0.56 nm of its oxide (Zheng et al., IEEE Transactions on Electron Devices, 2022). Measured with Dy alone, in other stacks: about −0.25 V from a 1 nm cap, of which an unknown share reached the interface (Van Elshocht et al., Journal of Vacuum Science and Technology B 27, 209, 2009).", "limits": "There is no silicon channel, gate metal or fixed charge, and the layer was put at the interface by hand. The potentials have no explicit long-range electrostatics. PET-MAD's energies favour large dipoles more than r²SCAN's do, so it probably exaggerates differences between layers. The slab's free faces can set its gap. The melt's height is fixed by an assumed volume for each oxide, which the added thickness mostly repeats.", "note": "This is one small glass. Its step scatters from glass to glass by 0.6 to 1.2 V, depending on the layer, so only the mean of many is a prediction. A state's shares are as our DFT code divides it among the atoms, and another division would give other shares.", "caution": "Some of these results are doubtful; see the notes after them.", "zero_of_the_shifts": "The blank only adds HfO₂ to HfO₂, which should shift nothing, yet its vacuum step lies 0.21 ± 0.05 V from that of the stack with no layer, for an unknown cause. So the zero of these shifts is unsure by about that much, and those from the blank were mostly more negative than the measured ones. This layer's mean shift is negative from the blank and positive from the stack with no layer, so the calculation doesn't show which way it moves a threshold.", "threshold_shift_of_all_cells_V": {"mean": -0.112, "standard_error": 0.088, "cells": 124, "mean_from_the_stack_with_no_layer": 0.103}, "r2SCAN": {"vacuum_step_hafnia_less_silica_eV": -1.948, "slab_gap_eV": 3.955, "highest_filled_state_shares": {"O": 0.95, "Si": 0.03, "Hf": 0.0, "Dy": 0.02, "Al": 0.0}, "lowest_empty_state_shares": {"O": 0.39, "Si": 0.0, "Hf": 0.6, "Dy": 0.0, "Al": 0.0}, "threshold_shift_V": 0.485, "largest_force_left_eV_per_angstrom": 0.07, "dopants": {"Al": {"effective_coordination_number": 3.95, "oxygen_bond_angstrom": 1.795, "share_of_its_oxygens_on_Si": 0.0, "share_of_its_oxygens_on_Hf": 0.88}, "Dy": {"effective_coordination_number": 3.37, "oxygen_bond_angstrom": 2.187, "share_of_its_oxygens_on_Si": 0.57, "share_of_its_oxygens_on_Hf": 0.43}}, "Si_O_Si_bridges": 39, "oxygens_on_one_Si": 18, "O_O_bonds": 0}, "structure_from_the_learned_potentials": {"cell_angstrom": [10.5, 10.5, 28.0], "elements": "O Si O Si O O Si Si O Si O Si O O O O Si O O O O Si Si O O O Si O O O O O Si O O O O Si O O O O Si O O Si Si Si O O O Si O O Si O O O O O O Si Si O O O O O Si Si Si Si O O O O O Hf O Hf O Hf O O O O Hf O O O Hf O O O Hf Hf O O O O O Hf O O O Hf O O O O O Hf Hf Hf Hf Hf Hf O O Hf O O O O Hf Hf O Hf O O Hf O Hf O O O O Hf Hf Hf O O O O O O O O Dy Al Dy Al O O", "tags": "1100011110000011101010000110011010101000100101000000110010011111111111001212111211112212122112111112212212221221121221222122121222221111221212111111111111", "positions_angstrom": [[10.409, 8.933, 12.676], [6.508, 2.47, 11.363], [5.775, 4.204, 5.727], [0.482, 7.724, 6.37], [7.397, 4.171, 7.737], [6.196, 3.784, 12.198], [5.596, 10.2, 11.156], [6.59, 8.605, 13.842], [5.13, 4.406, 14.74], [7.151, 4.893, 6.29], [1.87, 5.605, 8.606], [2.647, 4.184, 8.616], [4.549, 8.046, 6.628], [10.038, 4.964, 7.602], [9.508, 3.548, 11.231], [7.648, 5.216, 10.059], [6.514, 6.407, 9.934], [0.224, 9.252, 5.826], [7.545, 7.703, 9.955], [6.677, 8.81, 7.741], [6.877, 2.642, 9.806], [1.114, 0.074, 6.278], [10.056, 5.0, 5.97], [2.691, 8.866, 8.531], [0.391, 0.531, 7.647], [9.388, 7.226, 15.494], [10.321, 5.833, 15.395], [0.072, 7.45, 7.946], [1.223, 1.496, 5.497], [10.331, 5.734, 10.154], [10.411, 1.116, 12.25], [8.544, 4.627, 5.466], [2.774, 8.884, 10.225], [0.797, 4.043, 5.49], [2.708, 3.885, 10.181], [3.434, 2.932, 5.781], [6.779, 10.148, 10.039], [5.918, 7.465, 7.259], [4.088, 4.281, 7.88], [10.306, 6.548, 5.488], [6.999, 7.098, 13.475], [8.363, 1.619, 7.832], [0.286, 5.98, 8.626], [5.661, 5.564, 18.905], [2.669, 10.062, 6.332], [9.0, 5.07, 10.919], [9.507, 0.617, 8.454], [7.537, 9.067, 9.086], [5.611, 6.534, 8.551], [2.092, 7.518, 6.318], [8.942, 9.605, 8.559], [4.738, 3.371, 6.684], [5.386, 1.281, 11.506], [9.662, 1.26, 9.915], [7.131, 2.637, 8.221], [1.788, 3.089, 7.744], [2.859, 0.584, 16.591], [5.706, 2.26, 7.454], [6.842, 6.506, 6.322], [8.916, 5.977, 12.209], [6.18, 9.589, 12.586], [9.361, 1.915, 11.349], [8.795, 3.044, 15.897], [5.493, 6.325, 11.162], [0.376, 6.138, 13.908], [2.528, 7.418, 10.824], [4.278, 9.462, 10.618], [1.728, 9.925, 11.015], [0.848, 10.254, 12.377], [4.322, 7.933, 15.403], [1.808, 2.898, 6.106], [3.081, 8.616, 6.966], [9.244, 0.396, 18.79], [2.13, 9.029, 22.53], [9.228, 5.726, 18.824], [5.631, 9.027, 22.526], [9.441, 4.508, 15.578], [1.837, 9.321, 17.11], [1.659, 0.252, 13.704], [3.882, 2.63, 22.092], [3.498, 4.553, 12.865], [7.352, 1.218, 18.221], [3.888, 4.815, 16.998], [7.282, 2.954, 15.244], [3.884, 4.099, 20.701], [7.383, 4.098, 20.71], [9.298, 7.479, 13.406], [2.14, 6.586, 22.475], [4.418, 6.96, 14.125], [0.38, 4.102, 20.714], [7.38, 2.625, 22.097], [3.008, 2.839, 18.509], [5.63, 0.162, 18.886], [9.13, 6.585, 22.482], [3.934, 1.203, 18.248], [2.045, 3.886, 17.205], [2.06, 5.303, 18.859], [5.509, 9.07, 14.984], [8.393, 2.81, 17.478], [2.134, 3.778, 22.522], [7.385, 1.373, 20.511], [5.364, 5.541, 13.009], [3.889, 6.627, 20.516], [0.373, 1.376, 20.516], [5.596, 2.294, 17.523], [5.634, 5.216, 20.998], [0.378, 9.348, 20.716], [7.384, 6.626, 20.52], [2.825, 8.486, 15.622], [3.879, 9.347, 20.709], [9.129, 3.776, 22.53], [0.521, 6.698, 18.466], [5.846, 4.07, 16.511], [3.882, 7.878, 22.103], [3.876, 6.369, 18.308], [0.38, 7.881, 22.11], [9.131, 5.217, 21.006], [2.36, 7.792, 18.37], [5.632, 1.333, 22.462], [7.381, 7.878, 22.106], [3.88, 1.372, 20.51], [0.248, 10.237, 16.168], [7.383, 9.345, 20.712], [5.632, 6.583, 22.476], [1.173, 1.344, 15.298], [0.379, 2.629, 22.1], [7.151, 5.458, 16.707], [5.632, 10.461, 20.993], [0.383, 6.628, 20.524], [9.129, 9.029, 22.534], [2.129, 10.465, 20.999], [5.628, 3.775, 22.523], [8.892, 9.193, 16.43], [10.466, 8.387, 17.665], [7.72, 8.286, 17.701], [8.064, 9.163, 14.379], [2.129, 1.337, 22.467], [9.129, 10.465, 21.0], [7.434, 6.488, 18.325], [2.134, 5.218, 21.0], [9.786, 2.025, 15.107], [9.127, 1.334, 22.473], [2.302, 3.162, 15.248], [4.636, 1.845, 14.329], [7.863, 1.722, 12.024], [4.784, 7.41, 16.886], [0.694, 2.343, 17.39], [1.887, 0.144, 18.847], [6.492, 1.064, 14.458], [0.359, 1.193, 18.686], [2.097, 5.46, 11.461], [3.78, 3.352, 14.184], [0.887, 5.717, 16.637], [7.58, 0.279, 16.473]]}, "structure_after_r2SCAN": {"cell_angstrom": [10.5, 10.5, 28.0], "elements": "O Si O Si O O Si Si O Si O Si O O O O Si O O O O Si Si O O O Si O O O O O Si O O O O Si O O O O Si O O Si Si Si O O O Si O O Si O O O O O O Si Si O O O O O Si Si Si Si O O O O O Hf O Hf O Hf O O O O Hf O O O Hf O O O Hf Hf O O O O O Hf O O O Hf O O O O O Hf Hf Hf Hf Hf Hf O O Hf O O O O Hf Hf O Hf O O Hf O Hf O O O O Hf Hf Hf O O O O O O O O Dy Al Dy Al O O", "tags": "1100011110000011101010000110011010101000100101000000110010011111111111001212111211112212122112111112212212221221121221222122121222221111221212111111111111", "positions_angstrom": [[10.558, 8.912, 12.558], [6.566, 2.425, 11.35], [5.775, 4.204, 5.727], [0.482, 7.724, 6.37], [7.397, 4.171, 7.737], [6.337, 3.766, 12.148], [5.641, 10.194, 11.132], [6.811, 8.611, 13.738], [5.462, 4.409, 14.647], [7.151, 4.893, 6.29], [1.87, 5.605, 8.606], [2.647, 4.184, 8.616], [4.549, 8.046, 6.628], [10.038, 4.964, 7.602], [9.532, 3.49, 11.18], [7.69, 5.22, 10.051], [6.554, 6.401, 9.9], [0.224, 9.252, 5.826], [7.569, 7.705, 9.952], [6.677, 8.81, 7.741], [6.937, 2.615, 9.806], [1.114, 0.074, 6.278], [10.056, 5.0, 5.97], [2.691, 8.866, 8.531], [0.391, 0.531, 7.647], [9.781, 7.191, 15.303], [10.728, 5.798, 15.171], [0.072, 7.45, 7.946], [1.223, 1.496, 5.497], [10.331, 5.74, 10.151], [10.491, 1.086, 12.233], [8.544, 4.627, 5.466], [2.828, 8.87, 10.199], [0.797, 4.043, 5.49], [2.699, 3.898, 10.189], [3.434, 2.932, 5.781], [6.8, 10.179, 9.998], [5.918, 7.465, 7.259], [4.088, 4.281, 7.88], [10.306, 6.548, 5.488], [7.206, 7.105, 13.37], [8.363, 1.619, 7.832], [0.286, 5.98, 8.626], [6.081, 5.52, 18.736], [2.669, 10.062, 6.332], [9.043, 5.019, 10.906], [9.507, 0.617, 8.454], [7.537, 9.067, 9.086], [5.611, 6.534, 8.551], [2.092, 7.518, 6.318], [8.942, 9.605, 8.559], [4.738, 3.371, 6.684], [5.416, 1.271, 11.478], [9.686, 1.209, 9.923], [7.131, 2.637, 8.221], [1.788, 3.089, 7.744], [3.234, 0.525, 16.452], [5.706, 2.26, 7.454], [6.842, 6.506, 6.322], [9.0, 5.83, 12.26], [6.35, 9.589, 12.508], [9.418, 1.871, 11.345], [9.178, 3.043, 15.736], [5.529, 6.338, 11.115], [0.713, 6.081, 13.65], [2.564, 7.426, 10.83], [4.34, 9.418, 10.625], [1.802, 9.97, 10.9], [0.972, 10.254, 12.279], [4.593, 7.943, 15.283], [1.808, 2.898, 6.106], [3.081, 8.616, 6.966], [9.656, 0.356, 18.63], [2.56, 8.981, 22.362], [9.635, 5.665, 18.655], [6.06, 8.979, 22.358], [9.83, 4.492, 15.381], [2.175, 9.28, 17.013], [1.866, 0.222, 13.558], [4.31, 2.582, 21.924], [3.735, 4.547, 12.833], [7.756, 1.192, 18.069], [4.29, 4.754, 16.883], [7.669, 2.952, 15.076], [4.313, 4.051, 20.533], [7.812, 4.05, 20.542], [9.484, 7.434, 13.273], [2.568, 6.538, 22.306], [4.642, 6.977, 14.012], [0.809, 4.054, 20.545], [7.809, 2.577, 21.928], [3.411, 2.768, 18.34], [6.06, 0.109, 18.722], [9.559, 6.537, 22.313], [4.351, 1.154, 18.075], [2.443, 3.838, 17.059], [2.455, 5.24, 18.691], [5.779, 9.076, 14.913], [8.759, 2.81, 17.314], [2.563, 3.73, 22.354], [7.814, 1.325, 20.342], [5.587, 5.553, 12.936], [4.318, 6.58, 20.347], [0.802, 1.328, 20.347], [6.006, 2.259, 17.396], [6.062, 5.169, 20.83], [0.807, 9.3, 20.548], [7.813, 6.578, 20.351], [3.097, 8.482, 15.486], [4.308, 9.299, 20.541], [9.558, 3.729, 22.362], [0.917, 6.625, 18.284], [6.255, 4.028, 16.362], [4.311, 7.831, 21.934], [4.269, 6.314, 18.159], [0.81, 7.833, 21.941], [9.56, 5.17, 20.837], [2.727, 7.731, 18.235], [6.061, 1.286, 22.294], [7.81, 7.83, 21.938], [4.309, 1.325, 20.342], [0.595, 10.234, 16.1], [7.812, 9.297, 20.543], [6.061, 6.535, 22.307], [1.532, 1.305, 15.182], [0.808, 2.582, 21.932], [7.548, 5.444, 16.519], [6.061, 10.413, 20.824], [0.812, 6.58, 20.356], [9.558, 8.981, 22.366], [2.558, 10.417, 20.83], [6.057, 3.728, 22.354], [9.264, 9.15, 16.282], [10.823, 8.302, 17.504], [8.102, 8.243, 17.545], [8.313, 9.131, 14.251], [2.558, 1.29, 22.298], [9.558, 10.417, 20.831], [7.848, 6.433, 18.151], [2.563, 5.17, 20.832], [10.164, 2.003, 14.978], [9.556, 1.287, 22.305], [2.668, 3.099, 15.125], [5.036, 1.839, 14.292], [7.917, 1.655, 12.044], [5.092, 7.391, 16.738], [1.075, 2.326, 17.27], [2.291, 0.1, 18.707], [6.909, 1.044, 14.332], [0.765, 1.149, 18.527], [2.216, 5.471, 11.556], [4.144, 3.315, 14.08], [1.293, 5.69, 16.419], [7.987, 0.258, 16.326]]}, "notes_on_the_results": {"known_limit": "Where our DFT code holds a lanthanide's 4f shell in the core, it uses pslibrary's PAW files with an added f projector. That projector was set by agreement with VASP, so a repeat in VASP isn't wholly independent. "}, "run_times": ["melt and quench of 2 cells with the learned potential PET-MAD, 64 runs (154 atoms): 1,965 to 4,939 s each on 4 vCPUs (AMD EPYC, Intel Xeon).", "r²SCAN relaxation in our DFT code, 126 runs (154 atoms): 100 to 594 s each on 16 vCPUs (AMD EPYC, Intel Xeon).", "HSE06 single point in our DFT code, 4 runs (154 atoms): 413 to 609 s each on 16 vCPUs (AMD EPYC)."]}